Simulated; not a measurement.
{"formula": "AgAsTeO6", "space_group": "P-31c", "property": "point defect", "of": {"defect": "Te on As's site"}, "method": {"name": "HSE06 supercell at one k-point, with the atoms held where r²SCAN left them after a search in PBEsol, and corrected for its size", "program": "VASP 6.6.1, with our DFT code for the band gap and the permittivities, and pydefect 0.10.1 for the correction"}, "notes": ["Charges from +1 to −1 were calculated, in a supercell of 72 atoms whose images lie 10.0 Å apart. There, at one mean-value k-point, away from Γ, VASP relaxed ten defect structures with PBEsol, and then, with r²SCAN, the best at each charge that the defect held. A relaxation stops, often at its first step in the second functional, once it is predicted to gain under 4 meV more in the first or 8 meV in the second, and that gain is counted. One that runs out of steps may have up to 50 meV left. The size correction (after Kumagai and Oba) uses a static permittivity of 6.1 to 10.9 by axis.", "Only the nearest neighbours are listed, so longer bonds may be left out.", "The remaining notes are on the crystal's structure and ground state.", "r²SCAN puts Cu's and Ag's filled d levels too high, so such a compound's gap is typically 0.8 to 1.5 eV too narrow, and can close."], "caution": "Some of these results are doubtful; see the notes after them.", "structure": {"cell": {"a": 5.023, "c": 10.606}, "sites": [["Ag", "2b", 0, 0, 0], ["As", "2c", "1/3", "2/3", 0.25], ["Te", "2d", "2/3", "1/3", 0.25], ["O", "12i", 0.0135, 0.3848, 0.1504]], "relaxed_in": "r²SCAN", "starting_structure": "a calculated one from the Alexandria database"}, "values": {"host_band_gap_eV": 2.11, "stable_charges": [1, 0, -1], "transition_levels": [{"charges": "+1/0", "above_valence_band_eV": null, "below_conduction_band_eV": null}, {"charges": "0/-1", "above_valence_band_eV": null, "below_conduction_band_eV": null}]}, "ground_state": {"method": "r²SCAN", "program": "our DFT code", "energy_above_hull_meV_per_atom": 0, "magnetic_order": "none"}, "notes_on_the_results": {"notes": ["VASP then ran HSE06 on three of the defect's structures and on the perfect cell, with the atoms held. Those are the states that were stable in r²SCAN or might become so, and the hybrid hasn't tested any other charge. The valence-band top is the perfect cell's highest level, moved by r²SCAN's step from its k-point to the true top, and the gap of 2.1 eV is HSE06's by our DFT code. These values leave out spin–orbit coupling, which narrows the ground state's gap by 0.05 eV.", "A carrier is widely spread in the hybrid. In so small a cell its exchange with itself and the size correction then make its level too deep, so that isn't settled.", "As the Fermi level rises through the gap, the defect's charge goes from +1 to 0, then −1. (+1/0) isn't settled, and came out 2.07 eV above the valence-band top and 0.04 eV below the conduction-band bottom. (0/−1) isn't settled, and came out 2.08 eV above the valence-band top and 0.03 eV below the conduction-band bottom.", "Counting from the valence-band top, the study from r²SCAN's energies, in the same gap, has (+1/0) not settled.", "At a charge of +1, it has 6 O at 1.94 Å, where As had 6 O at 1.85 Å. At a charge of 0, with one unpaired electron and 37% of the atoms' spin on one Te and six O, it has 6 O at 1.96 Å, where As had 6 O at 1.85 Å. At a charge of −1, it has 6 O at 2.04 to 2.21 Å, where As had 6 O at 1.85 Å, and lies 0.3 Å off the site.", "At a charge of 0 a carrier has a wide orbital, which in so small a cell gains up to 0.14 eV too much by exchange with itself, so it may be bound that much less.", "Not every starting structure settled in the search for a distortion that traps an electron at a charge of +1, so a lower state at a charge of 0 may have been missed. At a charge of −1 the extra electrons spread widely from each of the search's usual starting structures that settled in PBEsol, whose conduction band lies too low. So three distorted starting structures were relaxed again at a k-point where that band lies 0.91 eV higher. The lowest structure that kept those electrons localised was relaxed in r²SCAN at the usual k-point, and kept them there too."], "on_the_method": {"known_error": "This sort of defect wasn't checked systematically, but donors' levels deeper than 0.1 eV were 0.3 eV from measured ones on average, and anion vacancies' 0.5 eV."}}, "run_times": {"this_property": ["Our DFT code, r²SCAN single point (18 atoms, 48 k-points): 11 s on 4 vCPUs (Intel Xeon).", "Our DFT code, HSE06 single point with band energies (18 atoms, 75 k-points, bands at 3 k-points): 97 s on 16 vCPUs (Intel Xeon).", "Our DFT code, r²SCAN single point with band energies (18 atoms, 108 k-points, bands at 4 k-points): 17 s on 4 vCPUs (Intel Xeon).", "Our DFT code, r²SCAN DFPT Γ-point phonons, permittivity and Born charges with their ground state (18 atoms, 108 k-points, further k-points of its own for the field's response): 1.8 min on 16 vCPUs (Intel Xeon).", "pydefect, finite-size charge corrections, 12 runs: 2 to 3 s each on 4 vCPUs (AMD EPYC), summing to 29 s.", "Its runs, timed or not, include those on the perfect crystal, and the semilocal search for the defect's structures."]}}